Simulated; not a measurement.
{"step": "Ru(cod)(CO)3* → Ru(cod)(CO)2* + CO*", "covered_by": "CO*, 12 in the cell, or 7.5 a nm²", "abbreviations": {"cod": "1,5-cyclooctadiene, C8H12"}, "face": "Ru(0001)", "about": "Part of a network of reactions for the thermal atomic layer deposition of Ru on itself. The slab was cut from the crystal at rev-vdW-DF2's lattice (a = 2.711, c = 4.276 Å), and is 6.4 Å thick, with its lowest 50% of atoms held. In rev-vdW-DF2's tests of this slab with Cl, CO and an adatom, a finer k-mesh than the energies' moved an energy of adsorption by up to 0.01 eV (0.5%), a wider cell (where the site was the same) by 0.01 eV (0.6%), and more held layers by 0.07 eV (3.3%), where the percentages are of those energies' mean size.", "method": "Plane-wave PAW DFT in our DFT code. rev-vdW-DF2 made the structures and vibrations, from starts that learned potentials proposed, and r²SCAN+rVV10, optB88-vdW and RPBE are single points on those structures. optB88-vdW is close kin to rev-vdW-DF2, so their agreement shows little. RPBE has no dispersion, so it binds large fragments too weakly, to the slab and to each other. A star marks what is adsorbed. Energies are electronic, with no zero-point energy unless they say so. PET-MAD ran with D3 dispersion. The slab is Ru100, with its lowest 50 atoms held, in a cell of 1.59 nm² by 25 Å, with a dipole correction. Its k-mesh is 2×2 shifted for structures and 3×3 shifted for energies, which are extrapolated from a Gaussian smearing of 0.2 eV. Each energy had a search for lower electronic states. rev-vdW-DF2's also tested for a magnet, and the other methods have spin only where it found one. In a bond or a structure the slab's atoms are marked (s) and the layer's (l), and z is from the slab's highest atom under the layer alone. Atoms count as bonded within 1.22 times the sum of their covalent radii plus 0.1 Å, and hollows of different stacking aren't told apart. Wavenumbers are with the slab held still, so by the reduced mass the stretch of a bond to one of its atoms is too low, by up to about half where that atom is much the lighter. The layer is held still too, so the stretch of a heavy atom's bond to one of its light atoms can be several times too low. The layer's copies are spectators, and whatever the equation names is added to them. Every structure has that same count, which stay whole on the slab but are arranged anew, and its energy is taken against the layer alone, as its own search arranged it, which needn't be the lowest way. What is added can squeeze the spectators into the rest of a small cell, which can cost more than on a wide face at this coverage. Only a metal atom that is added, bare or in a complex, may bond to spectators, and not if one of its ligands is their like. Any other bond to one counts as another species, and so as another step. Whether such a layer would form, or last at a process's temperature, isn't tested here. Each reactant and product is at its lowest found, in a cell of its own with the whole layer. But Ru(cod)(CO)3* was sought by landing the free molecule, so a lower form may lie behind a barrier. A path may pass through such a form, and the values still count from the given one.", "the_layer_alone_in_rev-vdW-DF2": {"copies_by_their_bonds": {"C to 1 Ru": 9, "C to 3 Ru": 3}}, "search": "The learned potential PET-MAD began 18 scans and 40 guesses with the bonds half made, tried tops in 80 further arrangements of the spectators, and refined the lowest. DFT tried 3 of its lowest paths, and a lower one may exist. Moves between sites, of the spectators too, are taken to be faster than the step.", "known_errors": ["Against 15 barriers of small molecules on Ru, Rh, Ir and NiAl, derived from measurements (three are those of functionals that match molecular beams, one of them RPBE), the mean absolute error was 0.41 eV (46% of the mean size) in rev-vdW-DF2, 0.50 (55%) in r²SCAN+rVV10, 0.35 (39%) in optB88-vdW and 0.16 (18%) in RPBE. On average rev-vdW-DF2 put the 7 from the gas 0.56 eV (77%) too low, the 5 splittings on the surface 0.29 eV (31%) too low and the 3 recombinations 0.28 eV (22%) too high. In rev-vdW-DF2, 29 differences between them of over 0.2 eV (0.87 on average) were 58% off, and 86% had the right sign. So rev-vdW-DF2 missed our pass mark (0.2 eV and 25%, with differences under 50% off and 85% right in sign). RPBE met it. Trends between faces are barely tested. No measured case had a halogen, a precursor or a large ligand, or was on Mo or a silicide.", "In all 26 whole reactions that were checked against tabulated enthalpies (of metal halides, carbonyls and RuO₄), all four methods put the way from the gaseous precursor to the film too far uphill, by a mean 1.6 to 1.9 eV a molecule (47% to 57% of the mean size). Their spread doesn't show this error, and how it's shared among the steps is unknown.", "That check is of clean faces. Among spectators only two values were checked, water's binding among O on Ru and CO's barrier to burning among O on Rh (with 0.44 of a layer, against the measured 0.5), and the mean absolute error was 0.18 eV (20% of the mean size) in rev-vdW-DF2, 0.33 (37%) in r²SCAN+rVV10, 0.18 (21%) in optB88-vdW and 0.27 (30%) in RPBE. These are too few for a pass.", "A lower arrangement may exist. A fragment that is no step's reactant has seldom had such a start.", "Of 161 random states and tops on covered faces, a search twice as long from another seed found one lower by over 0.1 eV for 29 (18%), by 1.12 eV at most, and only a higher one for 25. It found one for 1 of the 2 that had none.", "In 14 random cases with no spin in the narrower cells, VASP's r²SCAN+rVV10 gave the saddles' heights over their two ends within 0.008 eV of this program's on average (1.0% of their mean size), and 0.04 eV at worst."], "outcome": "The top is a saddle that was converged on DFT's forces, with a negative curvature along its mode. DFT relaxations from its two sides gave the structures before and after it. Those could stop at 0.05 eV/Å, so either may be a shelf and no true minimum.", "top_above_the_reactants_eV": {"covered": {"rev-vdW-DF2": 0.15, "r²SCAN+rVV10": 0.04, "optB88-vdW": -0.01, "RPBE": -0.17, "range": "0.32 eV, of values near zero (0.16 eV without RPBE)"}, "clean": {"rev-vdW-DF2": 0.06, "r²SCAN+rVV10": 0.07, "optB88-vdW": -0.02, "RPBE": -0.11}}, "top_above_the_free_molecule_eV": {"covered": {"rev-vdW-DF2": -3.49, "r²SCAN+rVV10": -4.13, "optB88-vdW": -3.29, "RPBE": 0.71, "range": "4.84 eV, 167% of their mean size (0.84 eV without RPBE)", "signs": "differ, but only by RPBE's"}, "clean": {"rev-vdW-DF2": -4.05, "r²SCAN+rVV10": -4.71, "optB88-vdW": -3.96, "RPBE": -1.45}}, "rise_of_the_top_from_the_clean_face_eV": {"rev-vdW-DF2": 0.57, "r²SCAN+rVV10": 0.58, "optB88-vdW": 0.67, "RPBE": 2.15, "range": "1.58 eV, 159% of their mean size (0.10 eV without RPBE)", "signs": "agree"}, "entrance": "PET-MAD pressed the molecule through the layer onto the slab and lifted it off in several ways, and DFT relaxed only the highest point of the lowest one or two, with the height of its centre held and springs that keep its bonds from stretching far, which can raise it. A point whose layer then moved by over 0.8 Å is passed over, so the easiest way in may be lower. It lay 3.7 Å from the slab, and at -0.24 eV against the free molecule in rev-vdW-DF2. So no clear barrier over the gas was seen, but the potential may hide one further in. The layer moved by up to 0.4 Å in that relaxation, so a point further in may lie higher.", "rates": {"about": "By transition-state theory, at kT/h over the highest in free energy of the top and the two sides, with no tunnelling, diffusion or count of equivalent paths. Where two fragments meet, a constant is per site, and is to be multiplied by both coverages. The adsorbate's atoms vibrate harmonically on a rigid slab, with imaginary modes and those under 50 cm⁻¹ raised to that, which understates the entropy of what is loosely bound. They leave out the layer's own vibrations and the entropy of its arrangements. The products apart have no energy here, so no rise to them is counted.", "°C": [200, 300, 400], "forward": {"rev-vdW-DF2_zero_point_change_to_the_top_eV": 0.01, "rev-vdW-DF2_prefactor_over_the_top_at_300_°C_per_s": "3.2e+12", "log10_rate_constant_per_s": {"rev-vdW-DF2": [10.8, 11.1, 11.3], "r²SCAN+rVV10": [11.9, 12.1, 12.2], "optB88-vdW": [12.4, 12.5, 12.5], "RPBE": [13.0, 13.1, 13.1], "range": [2.2, 2.0, 1.8], "range_without_RPBE": [1.6, 1.4, 1.2]}}, "from_the_gas": {"about": "Of an ideal gas that is trapped at every collision, and then either leaves or takes this step, on 15 sites a nm². It assumes a free way to where the path begins, which may be a ready hole in the layer, so the real chance may be orders of magnitude lower.", "collisions_per_site_and_s_at_10_Pa": [4700.0, 4300.0, 4000.0], "log10_chance_per_collision_if_the_way_in_is_free": {"rev-vdW-DF2": [0.0, 0.0, 0.0], "r²SCAN+rVV10": [0.0, 0.0, 0.0], "optB88-vdW": [0.0, 0.0, 0.0], "RPBE": [-17.4, -15.6, -14.3], "range": [17.4, 15.6, 14.3], "range_without_RPBE": [0.0, 0.0, 0.0]}}}, "in_rev-vdW-DF2": {"apart": {"Ru(cod)(CO)3*": "Ru to 3 Ru; C to 3 Ru (×2); O to 1 Ru; C to 2 Ru"}, "along_the_path": {"before": {"eV_against_the_top_on_the_structures_mesh": -0.1, "parting_Ru1–O23_Å": 2.31, "bonded": "Ru to 3 Ru; C to 3 Ru (×3); O to 1 Ru (×2)"}, "top": {"eV_against_the_top_on_the_structures_mesh": 0.0, "parting_Ru1–O23_Å": 2.71, "bonded": "Ru to 3 Ru; C to 2 Ru; C to 3 Ru (×2); O to 1 Ru (×2)"}, "after": {"eV_against_the_top_on_the_structures_mesh": -0.19, "parting_Ru1–O23_Å": 3.85, "bonded": "Ru to 3 Ru; C to 3 Ru (×3); O to 1 Ru (×2)"}}, "at_the_top": {"bonds_to_the_slab_Å": {"Ru1–Ru(s)": [2.76, 2.76, 3.02], "C22–Ru(s)": [2.0, 2.05], "C24–Ru(s)": [2.06, 2.42, 2.49], "O25–Ru(s)": [2.24], "C26–Ru(s)": [2.16, 2.24, 2.35], "O27–Ru(s)": [2.17]}, "own_bonds_Å": {"Ru1–C2": 2.39, "Ru1–C4": 2.43, "C2–C4": 1.38, "C4–C6": 1.51, "C6–C9": 1.54, "Ru1–C12": 2.26, "C9–C12": 1.51, "Ru1–C14": 2.27, "C12–C14": 1.4, "C14–C16": 1.52, "C2–C19": 1.5, "C16–C19": 1.54, "C22–O23": 1.2, "Ru1–C24": 2.0, "C24–O25": 1.23, "Ru1–C26": 1.95, "C26–O27": 1.25}, "bader_charge_e": -0.65, "bader_charges_e": {"Ru1": 0.67, "C2": -0.08, "C4": -0.07, "C6": 0.05, "C9": 0.05, "C12": -0.08, "C14": -0.11, "C16": 0.06, "C19": 0.06, "C22": 0.63, "O23": -1.09, "C24": 0.49, "O25": -1.08, "C26": 0.45, "O27": -1.06}, "work_function_eV": {"the_layer_alone": 6.45, "with_it": 5.46}, "wavenumbers_cm-1": "70i 62 77 90 103 114 139 153 164 186 204 214 226 236 268 276 289 310 314 322 334 362 372 383 413 420 444 457 477 502 544 575 655 682 762 782 814 832 847 865 884 960 976 983 1005 1015 1055 1091 1158 1168 1176 1216 1221 1241 1284 1289 1323 1333 1366 1371 1414 1427 1429 1440 1460 1476 1502 1540 1672 2909 2916 2945 2953 2996 2997 3017 3040 3046 3078 3084 3097", "to_the_nearest_spectators_Å": ["H3–O(l) 2.37", "H5–O(l) 2.54", "H3–O(l) 2.56"], "structure_Å": "Ru1 0.00 0.00 2.34; C2 -1.22 -1.51 3.73; H3 -1.44 -2.25 2.96; C4 -1.96 -0.35 3.72; H5 -2.75 -0.27 2.97; C6 -2.02 0.62 4.88; H7 -3.02 1.08 4.89; H8 -1.91 0.05 5.81; C9 -0.96 1.73 4.78; H10 -0.73 2.13 5.79; H11 -1.37 2.57 4.21; C12 0.34 1.32 4.14; H13 0.94 2.16 3.78; C14 1.02 0.11 4.37; H15 2.08 0.09 4.09; C16 0.61 -0.92 5.40; H17 0.19 -0.39 6.27; H18 1.51 -1.43 5.75; C19 -0.39 -1.98 4.90; H20 -1.09 -2.27 5.71; H21 0.14 -2.89 4.61; C22 1.41 -2.48 1.45; O23 1.32 -2.35 2.64; C24 1.64 0.91 1.65; O25 2.56 1.63 2.06; C26 -1.32 1.22 1.59; O27 -2.31 1.87 1.99; Ru(s) -1.31 -0.27 -0.08; Ru(s) 1.38 -0.23 -0.03; Ru(s) 0.04 2.07 0.14; Ru(s) 0.05 -2.59 -0.07; Ru(s) 2.78 -2.61 0.00; Ru(s) 2.81 2.08 -0.13; Ru(s) -2.65 2.10 -0.14; O(l) -1.24 -4.61 2.98; O(l) -5.08 0.66 2.55; O(l) -3.87 -3.00 2.68"}}, "notes": ["On the clean face, the saddle's mode hardly changes the reacting Ru–O distance, so it's mainly another motion, such as a turn, a slide or an approach to the slab.", "Where a top lies below the reactants or the products, the barrier is only the rise to the higher of those.", "In RPBE the reactant lies above the free molecule at this structure, so barriers and rates from that state mean little there."], "notes_on_the_results": {"doubts": ["Ru(cod)(CO)3* has a ligand that touches its Ru only by another atom than the usual C, which is 2.71 Å away.", "Ru(cod)(CO)3* has a ligand that touches its Ru only by another atom than the usual C, which is 2.76 Å away.", "Ru(cod)(CO)3* on the clean face has a ligand that touches its Ru only by another atom than the usual C, which is 2.65 Å away.", "Ru(cod)(CO)3* on the clean face has a ligand that touches its Ru only by another atom than the usual C, which is 2.76 Å away."]}, "run_times": ["a search for a fragment's layers with the learned potential PET-MAD (162 atoms): 6,387 s on 16 vCPUs (Intel Xeon).", "anneals by molecular dynamics, and relaxations with a learned potential, and not DFT (124 atoms): 108 s on one shared H100.", "relaxations with a learned potential, and not DFT (124 atoms): 2 s on one shared H100.", "rev-vdW-DF2 relaxation of a slab in our DFT code, 4 runs (124 atoms): 232 to 694 s each on 16 vCPUs (AMD EPYC).", "rev-vdW-DF2 single point on a slab in our DFT code, with a search for lower electronic states, 3 runs (124 to 151 atoms): 62 to 3,045 s each on 16 vCPUs (AMD EPYC, Intel Xeon).", "a search for a fragment's poses with the learned potential PET-MAD (127 atoms): 1,693 s on 16 vCPUs (Intel Xeon).", "a search for a step's saddles with the learned potential PET-MAD, 2 runs (127 to 151 atoms): 1,681 to 2,471 s each on 16 vCPUs (AMD EPYC, Intel Xeon).", "a search for a fragment's poses among spectators with the learned potential PET-MAD (151 atoms): 2,486 s on 16 vCPUs (Intel Xeon).", "rev-vdW-DF2 search for a saddle and its ends in our DFT code, with the learned potential PET-MAD choosing the steps (151 atoms): 3,864 s on 16 vCPUs (Intel Xeon).", "r²SCAN+rVV10 single point on a slab in our DFT code, with a search for lower electronic states, 2 runs (124 to 151 atoms): 342 to 462 s each on 16 vCPUs (AMD EPYC).", "optB88-vdW single point on a slab in our DFT code, with a search for lower electronic states, 2 runs (124 to 151 atoms): 107 to 160 s each on 16 vCPUs (AMD EPYC).", "RPBE single point on a slab in our DFT code, with a search for lower electronic states, 2 runs (124 to 151 atoms): 230 to 328 s each on 16 vCPUs (Intel Xeon).", "rev-vdW-DF2 force constants of an adsorbate by finite differences in our DFT code, 5 runs (151 atoms): 1,227 to 4,453 s each on 16 vCPUs (AMD EPYC, Intel Xeon)."]}